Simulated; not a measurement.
{"formula": "CaZnGa", "space_group": "Pnma", "property": "optical response and colour of a metal", "method": {"name": "r²SCAN", "program": "dft", "known_error": "In our tests on 21 metals, its reflectance near 633 nm missed the measured one by 4 percentage points in the median, but by 19 to 28 in copper, TiN and AuAl₂, and in an earlier test by 38 in VN."}, "notes": ["The spectrum is that of independent particles, without local fields or spin–orbit coupling. The free electrons' damping isn't calculated, but taken as 0.1 eV. The transitions between bands are smeared by 0.1 eV, and their lifetimes, which would smooth peaks and dips, are left out.", "A reflectance is a flat surface's at normal incidence, and the colour is that of its mirror reflection in daylight. They and ε are means over polarisations. The film is free-standing and has that mean ε, and the sunlight is AM1.5G. The sphere is far smaller than the wavelength, and a value for a range is a mean over photon energy.", "The lowest plasmon is taken as the first energy at which ε₁ rises through zero with an ε₂ under 2, or under 5 if that zero is sharp. The strongest peak of energy loss can lie far higher. Over 8 eV ε₁ often grazes zero, so the plasmon can be many eV wide, and another zero could have counted. Its energy hasn't been tested against measurement."], "caution": "The crystal's structure or ground state is in some doubt; see the notes after the results.", "structure": {"cell": {"a": 7.24, "b": 4.447, "c": 7.708}, "sites": [["Ca", "4c", 0.0005, 0.25, 0.2084], ["Zn", "4c", 0.3061, 0.25, 0.9165], ["Ga", "4c", 0.1974, 0.25, 0.5869]], "relaxed_in": "r²SCAN", "starting_structure": "a calculated one from the Open Quantum Materials Database"}, "values": {"unscreened_plasma_energy_of_free_electrons_eV": 4.07, "least_unscreened_plasma_energy_over_polarisations_eV": 3.5, "polarisation_of_plasmon_and_onset": "along b", "lowest_plasmon_eV": 12.86, "interband_onset_eV": null, "reflectance_percent": {"450 nm": 57, "550 nm": 62, "633 nm": 56, "650 nm": 56}, "permittivity_at_633_nm": {"ε1": 3.0, "ε2": 26}, "interband_ε2": {"0.5 eV": 26, "0.75 eV": 27, "1 eV": 32, "1.25 eV": 21, "1.5 eV": 21, "2 eV": 26, "3 eV": 10, "5 eV": 5.1}, "colour_CIELAB": {"L*": 82, "a*": -4, "b*": 3, "C*": 5}, "sunlight_absorbed_by_an_opaque_piece_percent": 42, "daylight_through_a_10_nm_film_percent": 19, "width_of_hyperbolic_range_eV": 0.0, "absorption_of_a_small_sphere_in_water_um2_per_um3": {"400 to 700 nm": 16, "700 to 1350 nm": 5.6}, "mean_interband_ε2_from_800_to_2500_nm": 26}, "ground_state": {"method": "r²SCAN", "program": "dft", "energy_above_hull_meV_per_atom": 5, "magnetic_order": "none"}, "notes_on_the_results": {"notes": ["The free electrons' plasma energy is 4.07 eV (3.5 along a, 4.7 along b and 3.9 along c). The plasmon is given for light polarised along b, where the crystal conducts best. That polarisation's ε₁ first rises through zero at 1.40 eV, but with an ε₂ of 18 that is too damped to count as a plasmon. The lowest zero that is sharp, or has little loss, is the plasmon at 12.86 eV.", "Up to 8 eV, the mean ε₂ of the transitions between bands has local peaks of 32 at 1.0 eV and 27 at 2.0 eV. For light polarised along b, the ε₂ of the transitions between bands is already over 1 at 0.3 eV, the lowest energy that is looked at, so no onset is given. A clear window, in which it stays under 1 just above the plasmon, is looked for only where the plasmon lies under 5 eV.", "At 633 nm, by axis, ε is −2.7 + 26i along a, 1.4 + 21i along b and 10 + 30i along c. Depending on the polarisation, it reflects 60% along a, 53% along b and 56% along c, a contrast of 7 points.", "The absorption of a small sphere of it in water has no strong, clear peak between 0.5 and 5 eV, but rises to 104 μm² per μm³ by 5 eV. The sphere's plasmon needs ε₁ near −3.5 and a small ε₂.", "From 0.71 eV to 1.48 eV, ε₁ is negative for one polarisation and positive for another, and that is the widest of several such stretches. But to count as hyperbolic it has to be larger in size than ε₂ in both, and no such range is 0.05 eV wide. Within that stretch it comes nearest at 1.24 eV, where ε is 11 + 20i along a, −11 + 21i along b and −8.6 + 26i along c.", "The remaining notes are on the crystal's structure and ground state.", "The crystal lies 5 meV per atom above another structure of this formula, one from our own calculations in space group Imm2."]}, "run_times": {"this_property": ["r²SCAN single point with independent-particle optics (12 atoms, 224 k-points, 112-point k-mesh for the optics, 163 bands, k·p interpolation between the k-points): 1.9 min on 4 vCPUs (AMD EPYC)."]}}